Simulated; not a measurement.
{"formula": "C9H14Br2O2", "space_group": "P-1", "property": "Bader charges", "method": {"name": "r²SCAN+rVV10, with Bader's analysis of the density", "program": "our DFT code", "known_error": "In our tests on over 100 crystals, our DFT code's and VASP's mean charges of an element differed by 0.01 e in the median, and by about 0.3 e at most, in perchlorates, where our DFT code's match a calculation with all the electrons."}, "notes": ["Sites are numbered by element in the order of the structure's list, and are given only where an element's atoms differ by 0.05 e or more.", "A Bader charge is not an oxidation state: in a salt it's usually smaller, and in an alloy it also counts how the atoms share the space.", "Our own script averages the atoms' charges, and gives any maximum of the density on a bond between two like atoms of a non-metal or metalloid to those atoms.", "The remaining notes are on the crystal's structure and ground state.", "In a crystal of molecules, the gap in r²SCAN+rVV10 was typically 35 to 45% narrower than by G₀W₀ in our tests."], "values": {"mean_charges_e": {"C": 0.22, "H": 0.04, "O": -1.09, "Br": -0.18}, "charges_of_unlike_sites_e": {"C1": 0.52, "C2": -0.01, "C3": 0.95, "C4": -0.03, "C5": 0.5, "C6": 0.02, "C7": -0.02, "C8": 0.01, "C9": 0.01, "H1": 0.07, "H2": 0.03, "H3": 0.06, "H4": 0.03, "H5": 0.01, "H6": 0.05, "H7": 0.05, "H8": 0.03, "H9": 0.06, "H10": 0.02, "H11": 0.01, "H12": 0.02, "H13": 0.08, "H14": 0.07}, "mean_basin_volumes_Å3": {"C": 7.6, "H": 6.6, "O": 13.5, "Br": 35.2}}, "structure": {"cell": {"a": 6.93, "b": 8.668, "c": 9.423, "alpha": 96.39, "beta": 97.9, "gamma": 110.42}, "sites": [["C", "2i", 0.0051, 0.1647, 0.2688], ["C", "2i", 0.0387, 0.2745, 0.415], ["C", "2i", 0.1414, 0.3311, 0.1011], ["C", "2i", 0.1368, 0.2553, 0.9472], ["C", "2i", 0.1691, 0.8217, 0.842], ["C", "2i", 0.1624, 0.7456, 0.5298], ["C", "2i", 0.3027, 0.5062, 0.1469], ["C", "2i", 0.3075, 0.7005, 0.6408], ["C", "2i", 0.3601, 0.8116, 0.7869], ["H", "2i", 0.022, 0.964, 0.7172], ["H", "2i", 0.0104, 0.1329, 0.9156], ["H", "2i", 0.1231, 0.4045, 0.4074], ["H", "2i", 0.1116, 0.3367, 0.8722], ["H", "2i", 0.1267, 0.6651, 0.4242], ["H", "2i", 0.2163, 0.9238, 0.9346], ["H", "2i", 0.2386, 0.874, 0.5127], ["H", "2i", 0.2299, 0.572, 0.6588], ["H", "2i", 0.2675, 0.5869, 0.0747], ["H", "2i", 0.2852, 0.2405, 0.9384], ["H", "2i", 0.3037, 0.5558, 0.2587], ["H", "2i", 0.4586, 0.5055, 0.141], ["H", "2i", 0.4576, 0.7771, 0.8683], ["H", "2i", 0.4508, 0.7061, 0.6025], ["O", "2i", 0.0603, 0.6661, 0.8845], ["O", "2i", 0.1805, 0.2231, 0.1991], ["Br", "2i", 0.2359, 0.226, 0.5595], ["Br", "2i", 0.4601, 0.956, 0.2239]], "relaxed_in": "r²SCAN+rVV10", "starting_structure": "a measured one from the Crystallography Open Database"}, "ground_state": {"method": "r²SCAN+rVV10", "program": "our DFT code", "energy_above_hull_meV_per_atom": 152, "magnetic_order": "none"}, "notes_on_the_results": {"notes": ["The remaining notes are on the crystal's structure and ground state.", "Its volume ends 7% smaller than in the measured structure from which it began. The calculation leaves out thermal and zero-point expansion."]}, "run_times": {"this_property": ["Our DFT code, r²SCAN+rVV10 single point with Bader charges (54 atoms, 80 k-points): 25 s on 16 vCPUs (Intel Xeon)."]}}